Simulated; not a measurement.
{"formula": "Cu2CdSnSe3S", "space_group": "Cm", "property": "surface energy and work function", "of": {"face": "(0 1 0)", "terminations": ["Cu2Se2, with CdSnSeS at 2.05 Å beneath it as cut", "CdSnSeS, with Cu2Se2 at 2.05 Å beneath it as cut"]}, "method": {"name": "r²SCAN on a slab", "program": "dft", "known_error": "In our r²SCAN tests, work functions were 0.2 eV too low on average and up to 0.7 (37 faces of 16 crystals), and five elements' mean surface energies within 21% of measurement; compounds' are untested."}, "notes": ["The surface stress is rough: in our test on one face of a metal, it went from 0.8 to 1.9 N/m with the mesh and the thickness.", "The cut breaks 2.2 Cd–Se (2.65 Å), 2.2 Cu–S (2.28 Å), 2.2 Cu–Se (2.45 Å) and 2.2 Sn–Se (2.57 Å) bonds per nm², for the two new faces together.", "The slab's two sides differ, so its energy and stress are their means, and any pair of numbers is in the order of the terminations.", "The slab is bare and stoichiometric. A learned potential (PET-OMat) chose its cut and starting positions, from which r²SCAN relaxed it, with its middle held. A reconstruction may have been missed, and no other thickness was tried.", "The values leave out spin–orbit coupling.", "The remaining notes are on the crystal's structure and ground state.", "r²SCAN puts Cu's and Ag's filled d levels too high, so such a compound's gap is typically 0.6 to 1.1 eV too narrow, and can close."], "values": {"mean_surface_energy_J_per_m2": 0.46, "work_function_eV": [5.56, 5.17], "mean_tensile_surface_stress_averaged_over_directions_N_per_m": 0.6, "outer_atoms_move_out_from_slab_middle_A": [{"Cu": {"least": -0.62, "greatest": -0.51}, "Se": {"least": 0.07, "greatest": 0.23}}, {"Sn": 0.3, "Cd": -0.44, "Se": 0.04, "S": -0.03}]}, "structure": {"cell": {"a": 8.172, "b": 8.185, "c": 6.962, "beta": 125.59}, "sites": [["Cu", "4b", 0, 0.2357, 0], ["Cd", "2a", 0.4854, 0, 0.4789], ["Sn", "2a", 0.9977, 0, 0.4849], ["Se", "2a", 0.6104, 0, 0.2018], ["Se", "4b", 0.1355, 0.2452, 0.7686], ["S", "2a", 0.0995, 0, 0.2129]], "relaxed_in": "r²SCAN", "starting_structure": "a calculated one from the Open Quantum Materials Database", "slab": {"atoms": 24, "thickness_A": 12.3, "surface_cell": {"a": 6.96, "b": 7.0, "gamma": 108.4}}}, "ground_state": {"method": "r²SCAN", "program": "dft", "energy_above_hull_meV_per_atom": 13, "magnetic_order": "none"}, "notes_on_the_results": {"notes": ["Another cut of this face gives 0.52 J/m²."]}, "run_times": {"this_property": ["The learned potential PET-OMat, first guess at the structure, which DFT may not use (8 atoms): 10 s on 4 vCPUs (AMD EPYC).", "The learned potential PET-OMat, screening and relaxations of candidate slabs, 3 runs (at most 112 atoms): from 59 s (1 face) to 4.1 min (13 faces) on 16 vCPUs, summing to 6.1 min.", "r²SCAN relaxation in a fixed cell (24 atoms, 49 k-points, cell with vacuum, 4 steps): 2.1 min on 16 vCPUs (Intel Xeon).", "r²SCAN single point (24 atoms, 100 k-points, cell with vacuum): 7 s on one H100 GPU.", "r²SCAN single point (8 atoms, 1,200 k-points): 71 s on 4 vCPUs (AMD EPYC 9R45).", "r²SCAN single point with band energies (24 atoms, 100 k-points, bands at 38 k-points, cell with vacuum): 1.9 min on 16 vCPUs (AMD EPYC).", "r²SCAN relaxation in a fixed cell, 4 runs (cell with vacuum): from 76 s (24 atoms, 36 k-points, 7 steps) to 5.0 min (48 atoms, 24 k-points, 7 steps) on 16 vCPUs (AMD EPYC), summing to 12 min.", "r²SCAN single point, 6 runs: from 42 s (8 atoms, 1,024 k-points) to 3.4 min (48 atoms, 48 k-points, cell with vacuum) on 16 vCPUs (AMD EPYC), summing to 12 min.", "r²SCAN single point with band energies, 2 runs (cell with vacuum): 86 s (24 atoms, 64 k-points, bands at 20 k-points) and 4.1 min (48 atoms, 48 k-points, bands at 17 k-points) on 16 vCPUs (AMD EPYC).", "Together these used 11 vCPU-hours and 7 s of an H100.", "These runs were for 5 cuts of its faces together."]}}